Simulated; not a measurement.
{"formula": "NaYMgWO6", "space_group": "P2_1", "property": "orbital make-up of the electronic states", "method": {"name": "r²SCAN, with Löwdin's projections of the states", "program": "our DFT code", "known_error": "In our tests on 61 crystals, our DFT code and VASP agreed within 0.05 eV on a centre and 1 point on a share nine times in ten, but another choice of orbitals often changes a share by 10 to 60% of itself, and typically moves a centre by 0.1 eV, or by 0.3 for an early metal's d and 0.7 for a metal's p."}, "notes": ["Our DFT code projects the states on free atoms' orbitals, made orthogonal by Löwdin's method, and our own script averages over energy, so counts and shares are approximate.", "A shell's centre is the mean energy of the middle 80% of its filled states, over all its element's atoms, and its marks are the means around their 10% and 90% points. Its count includes its share of the bonds, so a formally empty shell has one too.", "What a shell has below the lowest energy that is counted, as in the 2s bands of N, O and F, is left out, so its count can be short.", "Energies are from the valence-band top, and states are counted down to −12 eV. A shell may have gaps between its marks, so its centre is a mean and needn't be a level. Weight in a distant band can pull a mark far out, and the centre too.", "The shares of the highest filled and the lowest empty state are means over any states that are degenerate with them. Those within 0.3 eV can differ, since a flatter band nearby can outweigh that state.", "The rest of the states lies in shells that aren't named, such as most elements' outer s, or in no orbital, as between the atoms. Most metals' empty p shells aren't projected on, so their neighbours' counts and shares take in part of that weight.", "The d shell of Y is wide enough to take in part of the neighbours' states, so its weight in the filled states can be too high.", "These states are calculated without spin–orbit coupling, which would split W 5d.", "The remaining notes are on the crystal's structure and ground state.", "In a wide-gap oxide of Ti, V, Nb, Ta, Mo or W, the gap in r²SCAN is typically 0 to 15% below the measured edge of absorption, by our tests."], "values": {"filled_shells": {"Y 4d": {"electrons_per_atom": 1.1, "centre_eV": -2.38, "lower_mark_eV": -4.5, "upper_mark_eV": -0.6}, "W 5d": {"electrons_per_atom": 3.0, "centre_eV": -4.06, "lower_mark_eV": -4.8, "upper_mark_eV": -2.9}, "O 2p": {"electrons_per_atom": 5.0, "centre_eV": -1.95, "lower_mark_eV": -4.3, "upper_mark_eV": -0.3}}, "shares_within_0.3_eV_of_the_valence_band_top_percent": {"O 2p": 96, "Y 4d": 1, "the rest": 2}, "shares_within_0.3_eV_of_the_conduction_band_bottom_percent": {"W 5d": 63, "O 2p": 27, "Y 4d": 3, "the rest": 7}, "shares_of_the_highest_filled_state_percent": {"O 2p": 97, "Y 4d": 1, "the rest": 2}, "shares_of_the_lowest_empty_state_percent": {"W 5d": 65, "O 2p": 24, "Y 4d": 4, "the rest": 7}}, "structure": {"cell": {"a": 5.334, "b": 5.499, "c": 7.782, "beta": 90.32}, "sites": [["Na", "2a", 0.2471, 0, 0.0013], ["Y", "2a", 0.2636, 0.0967, 0.5007], ["Mg", "2a", 0.2499, 0.5414, 0.7527], ["W", "2a", 0.2392, 0.5346, 0.2363], ["O", "2a", 0.0529, 0.2153, 0.778], ["O", "2a", 0.075, 0.2346, 0.2172], ["O", "2a", 0.1469, 0.5009, 0.4955], ["O", "2a", 0.3272, 0.5637, 0.0117], ["O", "2a", 0.4418, 0.8129, 0.3132], ["O", "2a", 0.4665, 0.8375, 0.6868]], "relaxed_in": "r²SCAN", "starting_structure": "a calculated one from the Open Quantum Materials Database"}, "ground_state": {"method": "r²SCAN", "program": "our DFT code", "energy_above_hull_meV_per_atom": 0, "magnetic_order": "none"}, "run_times": {"this_property": ["Our DFT code, r²SCAN single point with density of states (20 atoms, 100 k-points, 770-point k-mesh for the density of states): 71 s on 16 vCPUs (AMD EPYC)."]}}